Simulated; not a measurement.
{"formula": "Cr2VTe4", "space_group": "C2/m", "property": "phonon-limited electrical resistivity", "method": {"name": "Harmonic phonons and their coupling to each spin's electrons by linear response in PBEsol, without spin–orbit coupling, and then the Boltzmann equation with the spins held in the ground state's order, whose result our own script scales to the converged plasma energies", "program": "dft", "known_error": "It leaves out magnons and disorder of the spins, and in our tests it gave 0.24 to 0.79 times the measured resistivities of seven magnets that are ordered at 300 K, and Fe's current a polarisation of 21%, against 77% measured in a film (arXiv:2412.20531)."}, "notes": ["The mesh of phonons stands for a supercell 12 Å wide.", "Magnons and disorder of the spins are left out. They add to the resistivity and mix the two spins' currents, the more so the nearer the ordering temperature is, which isn't calculated here.", "A magnet's phonons are interpolated plainly, with no correction from the mesh for the Fermi surface, which can put λ a fifth or more off.", "These numbers are for spins that are held in order, which can itself make directions differ. If the real crystal orders only below 300 K, or not at all, then at 300 K its current isn't polarised, and any disordered moments may scatter more than the phonons do.", "It's in PBEsol since we don't run r²SCAN's linear response on magnets.", "The remaining notes are on the crystal's structure and ground state.", "r²SCAN can give a metal moments that are too large, or that the real one lacks, and can choose the wrong order."], "caution": "Some of these results are doubtful; see the notes after them.", "structure": {"cell": {"a": 14.278, "b": 4.004, "c": 6.978, "beta": 118.43}, "sites": [["Cr", "4i", 0.2601, 0, 0.2751], ["V", "2a", 0, 0, 0], ["Te", "4i", 0.1244, 0, 0.4524], ["Te", "4i", 0.368, 0, 0.0286]], "relaxed_in": "r²SCAN", "starting_structure": "a calculated one from the Materials Project"}, "values": {"resistivity_300K_microohm_cm": 150, "principal_resistivity_300K_microohm_cm": [110, 140, 210], "current_weighted_mean_free_path_300K_nm": 2.7, "currents_spin_polarisation_towards_the_majority_percent": 5, "largest_size_of_that_polarisation_along_any_direction_percent": 41, "carriers_by_spin": {"majority": {"plasma_energy_eV": 1.8, "states_at_fermi_level_per_eV_per_atom": 0.33, "electron_phonon_coupling_lambda": 0.85, "transport_electron_phonon_coupling": 0.88}, "minority": {"plasma_energy_eV": 1.5, "states_at_fermi_level_per_eV_per_atom": 0.22, "electron_phonon_coupling_lambda": 0.63, "transport_electron_phonon_coupling": 0.64}}}, "ground_state": {"method": "r²SCAN", "program": "dft", "energy_above_hull_meV_per_atom": 2, "magnetic_order": "ferromagnetic"}, "notes_on_the_results": {"notes": ["The values aren't for the structure given, but for the one to which it relaxes again in PBEsol, where its volume is 11.0% smaller and its cell's proportions change by 5%. The moments within its atoms' spheres are 23% below the ground state's, and its net moment is 7.47 μB per formula unit, against the ground state's 9.00.", "The resistivity that is given without an axis is the inverse of the conductivity's mean over directions, any mean free path is a mean too, and each plasma energy a root mean square. The mean free path is so short that a real crystal's resistivity would begin to saturate.", "The current is shared between the spins by Ziman's formula, as if only phonons scattered, and no collision flipped a spin. Its polarisation is then +5% in the mean over directions, and runs from −19% to +41% with the direction.", "Any mean free path isn't scaled to the converged plasma energies, and its convergence wasn't checked. With an eighth of the points on the mesh for the Fermi surface, the resistivity differs by up to 4%. For any spin that carries much of the current, the full mesh's density of states is within 3% of the converged one. The phonons' own mesh wasn't refined. The phonons were calculated directly at none of the wavevectors that would double the primitive cell, so an instability there could be missed.", "In PBEsol the crystal relaxed again to a volume 11% smaller than the ground state's. So a difference from a value for the structure given may be partly the structure's.", "The remaining notes are on the crystal's structure and ground state.", "An estimate puts this formula's other structure higher. It rests on a stored DFT result in the DFT code's r²SCAN+rVV10, shifted by a fit to the scale of the DFT code's r²SCAN. Only the shift depends on a structure that a learned potential relaxed."]}, "run_times": {"this_property": ["PBEsol single point (7 atoms, 48 k-points, spin-polarised): 8 s on 4 vCPUs (Intel Xeon).", "PBEsol single point (7 atoms, 540 k-points, spin-polarised): 19 s on 16 vCPUs (Intel Xeon).", "PBEsol relaxation, 2 runs (7 atoms, spin-polarised): 8 s (240 k-points, 4 steps) and 21 s (243 k-points, 7 steps) on 16 vCPUs (Intel Xeon).", "PBEsol DFPT electron–phonon coupling with its ground state and Boltzmann resistivity (7 atoms, 243 k-points, 9-point q-mesh, 4,608-point fine k- and q-mesh, spin-polarised): 45 min on 60 vCPUs (Intel Xeon).", "Together these used 45 vCPU-hours."]}}